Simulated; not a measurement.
{"film": "amorphous AlN", "guest": "Mg", "charge": "+2", "method": "Plane-wave PAW DFT in our DFT code, at Γ, in fixed periodic cells with one added atom of the guest. Many starts were proposed by a learned potential, and r²SCAN found every structure here, with a cutoff of 330 eV, coarse grids and a held total spin. Energies are single points at those structures, with a free spin and the program's search for lower electronic states, in r²SCAN, r²SCAN+rVV10 and PBEsol at 570 eV, and in HSE06 and DD-PBE0 at 510 eV. (The cutoffs are smooth, and the program's warnings quote their upper ends, 10% higher.) Another method may prefer another site, spin or path than r²SCAN's. DD-PBE0 is PBE0 with 1/ε∞ of exact exchange, here 0.23. A full shell with a wide gap was tested for a magnetic state only in r²SCAN. There is no spin–orbit coupling, and no thermal or zero-point term. A cell's highest filled and lowest empty Kohn–Sham levels are given where they lie at the guest, shifted for its images, which can put them outside the gap.", "cells": "The film is modelled by 6 periodic cells, with no surface, which were chosen from 12 for a low energy and a wide gap. First the learned potential PET-MAD-S 1.6 quenched them from the melt at a median rate of about 100 K/ps, with springs to keep hot anions from pairing. r²SCAN, in an earlier build of our DFT code, then aged each by keeping whichever of over 100 local disturbances lowered it, and r²SCAN+rVV10 relaxed it to zero stress. This record uses 3 of them.", "check_against_measurements": "This film and charge haven't been checked. In the method's main check, which it missed, singly charged ions' barriers in SiO₂ and As₂Se₃ were about a quarter too low. Six looser comparisons were from 56% too low to 31% too high, and four disputed or doubtful measurements were missed by factors of 2 to 9.", "known_errors": "Cells' barriers scatter by a median 21% of their mean. A missed chain leaves a barrier too high, and a missed site too low. Searched twice as hard from another seed, 11 barriers under 2.8 eV moved by a mean of 7% (37% at worst). Higher ones are usually too high: 11 moved by a mean of 12% (39% at worst), mostly downwards. The RPA, at r²SCAN's structures, differed from 113 full shells' barriers by a mean of 4%, and VASP's r²SCAN from 14 barriers by 1%. In cells four times as large, 9 barriers at charge +1 moved by a mean of 1.4%, and 3 other saddles weren't found again. Real films have rarer and deeper traps, and other defects, than a few small cells do.", "film_alone": {"atoms_in_a_cell": {"Al": 54, "N": 54}, "density_g_per_cm3": 3.11, "r²SCAN_permittivity_at_Γ_as_a_median_of_three_cells": {"static": 9.71, "optical": 4.26}, "gap_at_Γ_eV": {"r²SCAN": 2.81, "r²SCAN+rVV10": 2.77, "PBEsol": 2.27, "HSE06": 3.54, "DD-PBE0": 4.12}}, "definitions": "A cell's barrier is the highest top on the lowest chain of hops found that takes the guest from its lowest site to a site at least 10 Å away, and counts from the lowest site. The search, in r²SCAN, pulled the guest from the low sites in many directions, ran elastic bands between some of them, converged the saddles that mattered, and relaxed to both sides of each. The other methods were run only at the first site and r²SCAN's one or two highest tops, so they can miss their own highest. It's that atom's own barrier, with no field and no other defect. The charge is the whole cell's, and the barrier has no correction for its images. The film's strain energy is that of its atoms as they stand, with the guest taken away, over the untouched film. Its lasting change compares the last site with the first, each emptied and relaxed. Two of the film's atoms count as bonded up to 0.33 Å over their covalent radii's sum, unless both are Si, Ge, B or P and they share two or more N, O or C neighbours. A bond is listed as broken or made only if their distance also changes by over 0.5 Å, and a metal's contacts with metals, Si or Ge aren't listed.", "this_charge's_mean_energy_over_the_stablest_at_mid-gap_eV": {"r²SCAN": 0.0, "HSE06": 0.0}, "mean_barrier_eV": {"r²SCAN": 2.79, "r²SCAN+rVV10": 2.79, "PBEsol": 2.64, "HSE06": 2.76, "DD-PBE0": 2.76}, "methods_spread_percent_of_r²SCAN's": 5, "methods_agree_on_the_cells'_order": false, "rates": {"about": "log₁₀ of the rate a second of such a move, from each method's mean barrier, with an assumed prefactor of 10¹³ a second, no field, and the film and the charge unchanged. An error of 0.2 eV is 1.5 powers of ten at 400 °C.", "100 °C": {"r²SCAN": -24.7, "r²SCAN+rVV10": -24.7, "PBEsol": -22.7, "HSE06": -24.3, "DD-PBE0": -24.3, "r²SCAN's_slowest_and_fastest_cells": [-25.8, -22.9]}, "400 °C": {"r²SCAN": -7.9, "r²SCAN+rVV10": -7.9, "PBEsol": -6.8, "HSE06": -7.7, "DD-PBE0": -7.7, "r²SCAN's_slowest_and_fastest_cells": [-8.5, -6.9]}}, "by_cell": {"cell 1": {"search": "8 paths that a learned potential proposed, 354 pulls and 22 bands met 121 sites and 41 converged saddles, in 11,715 force calls, of which the last 3,791 gained little or nothing.", "barrier_eV": {"r²SCAN": 2.66, "r²SCAN+rVV10": 2.66, "PBEsol": 2.56, "HSE06": 2.66, "DD-PBE0": 2.66}, "r²SCAN": {"lowest_site": {"film's_bonds_changed": {"broken": {"Al–N": 4}, "made": {"Al–N": 3}}, "neighbours_Å": "N 2.00, N 2.05, N 2.15, N 2.44, Al 2.44, Al 2.46, N 2.58", "guest's_Bader_charge_e": 1.7, "cell's_moment_μB": 0, "film's_strain_energy_eV": 1.95, "atoms_within_3.6_Å_of_the_guest_xyz": "N 1.25 1.39 0.70; N -0.87 -1.65 0.86; N -1.97 0.54 -0.67; N 1.92 -0.95 -1.17; Al 1.95 1.03 -1.04; Al -1.84 -1.42 -0.81; N 0.41 1.40 -2.13; N -0.56 -1.76 -2.17; Al -1.18 2.12 -1.50; Al -1.25 -0.62 2.50; Al 0.01 -0.20 -3.05; Al 0.54 -2.89 1.03; Al 2.11 0.53 2.24; Al 0.42 3.02 0.91; N 0.33 0.18 3.27; Al 1.13 -2.57 -1.81; Al 3.07 -1.46 0.23; Al -3.14 1.14 0.74; N -2.54 0.61 2.37"}, "highest_top": {"distance_from_the_lowest_site_Å": 1.7, "film's_bonds_changed_since_then": {"broken": {"Al–N": 4}, "made": {"Al–N": 2}}, "neighbours_Å": "N 1.88, N 2.15, N 2.28, Al 2.56", "guest's_Bader_charge_e": 1.69, "cell's_moment_μB": 0, "highest_filled_level": {"over_the_film's_valence_edge_eV": 0.03, "share_on_the_guest": 0.02}, "film's_strain_energy_eV": 5.46, "atoms_within_3.6_Å_of_the_guest_xyz": "N 0.24 1.62 -0.91; N -0.71 -0.29 2.01; N 2.28 -0.15 -0.02; Al 1.01 -1.37 1.92; Al 0.62 0.81 -2.44; Al 1.91 -1.66 -0.90; N 0.80 -1.18 -2.35; N -2.01 -1.87 -0.30; N 1.05 -2.64 0.44; Al -2.46 -0.89 1.26; Al -0.80 2.88 -0.35; Al -0.46 1.81 2.55; Al -0.64 -3.11 -0.16; N -1.57 2.82 1.40; Al 3.19 1.07 -1.15"}, "hops": [{"top_eV": 2.66, "neighbours_at_the_top_Å": "N 1.88, N 2.15, N 2.28, Al 2.56", "next_site_eV": 0.49, "neighbours_there_Å": "N 2.02, N 2.04, N 2.09, N 2.16, Al 2.45, N 2.50, Al 2.52", "guest_moves_Å": 3.9, "film's_largest_move_Å": 1.0, "lesser_sites_passed": 2}, {"top_eV": 2.63, "neighbours_at_the_top_Å": "N 2.16, N 2.20, N 2.21, Al 2.51, Al 2.56, Al 3.00", "next_site_eV": 1.37, "neighbours_there_Å": "N 1.96, N 2.08, N 2.19, N 2.25", "guest_moves_Å": 4.9, "film's_largest_move_Å": 1.6, "lesser_sites_passed": 4}, {"top_eV": 2.58, "neighbours_at_the_top_Å": "N 2.10, N 2.13, N 2.19, N 2.42, Al 2.50, Al 2.50, N 2.61", "next_site_eV": 1.7, "neighbours_there_Å": "N 2.10, N 2.13, N 2.22, N 2.29, N 2.42, Al 2.44", "guest_moves_Å": 4.1, "film's_largest_move_Å": 1.5, "lesser_sites_passed": 4}, {"top_eV": 2.28, "neighbours_at_the_top_Å": "N 1.94, N 2.12, N 2.21, N 2.29, Al 2.30, Al 2.40, Al 2.53, N 2.66, N 2.68", "next_site_eV": 1.58, "neighbours_there_Å": "N 1.95, N 2.09, N 2.21, N 2.40, N 2.52, Al 2.55, Al 2.56", "guest_moves_Å": 2.2, "film's_largest_move_Å": 1.2, "lesser_sites_passed": 1}, {"top_eV": 2.57, "neighbours_at_the_top_Å": "N 1.89, N 1.92, N 2.39, N 2.52, Al 2.54, N 2.56, Al 3.14", "next_site_eV": 0.48, "neighbours_there_Å": "N 1.98, N 2.02, N 2.08, N 2.20", "guest_moves_Å": 3.0, "film's_largest_move_Å": 1.4, "lesser_sites_passed": 1}, {"top_eV": 2.4, "neighbours_at_the_top_Å": "N 2.02, N 2.06, N 2.26, N 2.39, Al 2.45, Al 2.52, Al 2.62, N 2.66", "next_site_eV": 1.37, "neighbours_there_Å": "N 1.96, N 2.08, N 2.19, N 2.25", "guest_moves_Å": 2.7, "film's_largest_move_Å": 1.3, "lesser_sites_passed": 1}], "film's_bonds_changed_at_the_end": {"broken": {"Al–N": 4}, "made": {"Al–N": 6}}, "lasting_change_in_the_film_eV": 0.13}}, "cell 2": {"search": "4 paths that a learned potential proposed, 236 pulls and 20 bands met 108 sites and 19 converged saddles, in 8,053 force calls, of which the last 4,608 gained little or nothing.", "barrier_eV": {"r²SCAN": 2.87, "r²SCAN+rVV10": 2.84, "PBEsol": 2.59, "HSE06": 2.88, "DD-PBE0": 2.86}, "r²SCAN": {"lowest_site": {"film's_bonds_changed": {"broken": {"Al–N": 8}, "made": {"Al–N": 9}}, "neighbours_Å": "N 1.97, N 1.99, N 2.05, N 2.35", "guest's_Bader_charge_e": 1.69, "cell's_moment_μB": 0, "film's_strain_energy_eV": 2.75, "atoms_within_3.6_Å_of_the_guest_xyz": "N -0.94 -1.60 -0.65; N -0.82 1.71 -0.60; N 1.95 -0.57 -0.32; N 0.64 0.60 2.19; Al 2.18 0.59 1.19; Al -2.39 1.52 0.45; Al 1.70 -2.43 0.10; Al 0.52 2.95 -0.22; Al -1.09 -2.66 0.88; Al -0.93 -0.06 2.89; Al -1.14 1.43 -2.46; N 2.22 2.13 0.11; Al -2.47 -1.10 -1.55; Al -0.04 -2.28 -2.17; Al 2.87 0.99 -1.11; N -1.61 -1.70 2.40; N -2.41 0.96 2.26; N -3.47 0.44 -0.71"}, "highest_top": {"distance_from_the_lowest_site_Å": 4.0, "film's_bonds_changed_since_then": {"broken": {"Al–N": 7}, "made": {"Al–N": 6}}, "neighbours_Å": "N 1.90, N 1.93, N 2.25, N 2.47, Al 2.51", "guest's_Bader_charge_e": 1.68, "cell's_moment_μB": 0, "film's_strain_energy_eV": 4.59, "atoms_within_3.6_Å_of_the_guest_xyz": "N -1.55 0.76 -0.78; N 1.89 0.23 0.30; N -0.88 -1.85 0.93; N -0.34 1.29 2.07; Al 0.74 -2.39 0.20; Al -2.49 -0.20 0.52; Al 1.43 0.63 2.05; Al -0.71 2.47 -1.04; N 0.95 -2.11 -1.62; Al 2.28 1.99 0.07; N 0.76 3.03 -0.08; Al -2.24 0.38 -2.45; Al 0.62 -1.10 -3.17; Al 0.59 2.94 1.72; Al 3.34 -0.89 0.32; N 2.31 -2.37 1.10"}, "hops": [{"top_eV": 2.65, "neighbours_at_the_top_Å": "N 1.95, N 1.98, N 1.99, N 2.13, Al 2.48", "next_site_eV": 0.8, "neighbours_there_Å": "N 2.05, N 2.05, N 2.06, N 2.14", "guest_moves_Å": 2.6, "film's_largest_move_Å": 2.2, "lesser_sites_passed": 1}, {"top_eV": 1.28, "neighbours_at_the_top_Å": "N 2.05, N 2.06, N 2.07, N 2.15", "next_site_eV": 0.81, "neighbours_there_Å": "N 2.03, N 2.05, N 2.05, N 2.18", "guest_moves_Å": 0.1, "film's_largest_move_Å": 1.9}, {"top_eV": 2.87, "neighbours_at_the_top_Å": "N 1.90, N 1.93, N 2.25, N 2.47, Al 2.51", "next_site_eV": 1.1, "neighbours_there_Å": "N 2.01, N 2.06, N 2.21, N 2.43, Al 2.54, Al 2.60", "guest_moves_Å": 3.2, "film's_largest_move_Å": 2.4}, {"top_eV": 1.83, "neighbours_at_the_top_Å": "N 2.02, N 2.03, N 2.30, Al 2.48, N 2.54", "next_site_eV": 1.42, "neighbours_there_Å": "N 2.03, N 2.04, N 2.19, N 2.49, Al 2.52, Al 2.57, N 2.65, Al 2.71", "guest_moves_Å": 0.1, "film's_largest_move_Å": 1.8}, {"top_eV": 2.21, "neighbours_at_the_top_Å": "N 2.14, N 2.21, N 2.48, Al 2.65, Al 3.11", "next_site_eV": 1.2, "neighbours_there_Å": "N 2.05, N 2.08, N 2.12, N 2.13", "guest_moves_Å": 2.8, "film's_largest_move_Å": 1.6}, {"top_eV": 2.86, "neighbours_at_the_top_Å": "N 2.00, N 2.03, N 2.31, Al 2.47, N 2.59", "next_site_eV": 2.05, "neighbours_there_Å": "N 2.12, N 2.12, N 2.14, N 2.31, Al 2.58, Al 2.60", "guest_moves_Å": 3.3, "film's_largest_move_Å": 1.1, "lesser_sites_passed": 1}], "film's_bonds_changed_at_the_end": {"broken": {"Al–N": 10}, "made": {"Al–N": 9}}, "lasting_change_in_the_film_eV": -0.54}}, "cell 3": {"search": "7 paths that a learned potential proposed, 230 pulls and 17 bands met 89 sites and 39 converged saddles, in 8,774 force calls, of which the last 4,951 gained little or nothing.", "barrier_eV": {"r²SCAN": 2.85, "r²SCAN+rVV10": 2.88, "PBEsol": 2.79, "HSE06": 2.75, "DD-PBE0": 2.76}, "r²SCAN": {"lowest_site": {"film's_bonds_changed": "none", "neighbours_Å": "N 2.04, N 2.07, N 2.22, Al 2.77, Al 3.09", "guest's_Bader_charge_e": 1.69, "cell's_moment_μB": 0, "film's_strain_energy_eV": 1.7, "atoms_within_3.6_Å_of_the_guest_xyz": "N 1.88 0.00 -0.79; N -1.57 -0.98 -0.95; N -0.68 -1.00 1.86; Al -1.44 -2.16 0.58; Al -0.30 2.75 0.25; N -0.19 1.98 1.98; N -1.76 2.04 -0.84; Al -1.50 0.57 2.44; Al -2.87 0.57 -0.53; Al 0.84 -2.12 1.92; Al 1.63 1.32 -2.14; Al -0.47 -0.74 -2.88; Al 1.40 1.12 2.51; Al 3.05 0.20 0.65; N 2.28 -0.88 2.00; N 1.16 2.79 -0.99; Al 2.36 -1.65 -1.47; N -3.07 0.49 1.35; N 0.12 0.99 -3.26; N 0.06 -3.35 0.80; N 2.68 1.89 1.43"}, "highest_top": {"distance_from_the_lowest_site_Å": 5.7, "film's_bonds_changed_since_then": {"broken": {"Al–N": 1}, "made": {"Al–N": 2}}, "neighbours_Å": "N 1.97, N 1.98, N 2.23, N 2.28, Al 2.28, N 2.34, Al 2.36", "guest's_Bader_charge_e": 1.68, "cell's_moment_μB": 0, "film's_strain_energy_eV": 4.0, "atoms_within_3.6_Å_of_the_guest_xyz": "N -1.37 -0.33 -1.37; N 1.16 -1.56 -0.41; N -1.25 1.60 0.93; N 1.71 1.48 -0.28; Al 0.71 1.74 1.29; N 1.10 0.08 2.06; Al -2.33 0.05 0.35; Al -0.22 -1.75 -1.89; Al 2.42 -0.23 -0.88; Al 1.48 -1.65 1.47; N -1.97 -1.68 1.11; Al -1.54 0.96 -2.66; Al 1.68 1.94 -2.21; Al -1.77 3.08 -0.18"}, "hops": [{"top_eV": 2.81, "neighbours_at_the_top_Å": "N 1.97, N 1.99, N 2.00, N 2.07, Al 2.42, Al 2.46, Al 2.50", "next_site_eV": 1.72, "neighbours_there_Å": "N 1.99, N 2.04, N 2.11, N 2.23", "guest_moves_Å": 4.0, "film's_largest_move_Å": 1.5, "lesser_sites_passed": 3}, {"top_eV": 2.6, "neighbours_at_the_top_Å": "N 1.94, N 2.10, N 2.25, Al 2.48, N 2.62", "next_site_eV": 1.74, "neighbours_there_Å": "N 1.99, N 2.06, N 2.15, N 2.26, Al 2.41, Al 2.46, Al 2.53, N 2.54", "guest_moves_Å": 2.6, "film's_largest_move_Å": 1.3, "lesser_sites_passed": 1}, {"top_eV": 2.85, "neighbours_at_the_top_Å": "N 1.97, N 1.98, N 2.23, N 2.28, Al 2.28, N 2.34, Al 2.36", "next_site_eV": 1.47, "neighbours_there_Å": "N 1.91, N 1.97, N 2.12, N 2.24, Al 2.61, N 2.61, Al 2.63", "guest_moves_Å": 4.2, "film's_largest_move_Å": 1.5, "lesser_sites_passed": 2}, {"top_eV": 2.37, "neighbours_at_the_top_Å": "N 1.90, N 2.03, N 2.10, N 2.18, Al 2.60", "next_site_eV": 0.92, "neighbours_there_Å": "N 1.96, N 2.00, N 2.27, N 2.57, Al 2.70", "guest_moves_Å": 1.9, "film's_largest_move_Å": 1.7, "lesser_sites_passed": 1}, {"top_eV": 2.05, "neighbours_at_the_top_Å": "N 2.02, N 2.06, N 2.24, N 2.26, Al 2.29, Al 2.32, N 2.41", "next_site_eV": 0.41, "neighbours_there_Å": "N 1.99, N 2.02, N 2.23, N 2.25, Al 2.41, N 2.42, Al 2.53, Al 2.66", "guest_moves_Å": 1.8, "film's_largest_move_Å": 2.2, "lesser_sites_passed": 1}, {"top_eV": 1.28, "top_is": "a site with next to no barrier beside it", "neighbours_at_the_top_Å": "N 1.92, N 2.00, N 2.08, N 2.19, Al 2.47, Al 2.51", "next_site_eV": 1.28, "neighbours_there_Å": "N 1.92, N 2.00, N 2.08, N 2.19, Al 2.47, Al 2.51", "guest_moves_Å": 1.7, "film's_largest_move_Å": 0.3}], "film's_bonds_changed_at_the_end": {"made": {"Al–N": 1}}, "lasting_change_in_the_film_eV": 0.0}}}, "doubts": ["Some of these results are doubtful; see the notes after them."], "notes_on_the_results": {"doubts": ["In cell 1 a clearly lower chain goes 9.5 Å, so the barrier depends much on the distance that is asked."]}, "run_times": ["further relaxations at one charge, in r²SCAN at the searches' cutoff, in our DFT code, 3 runs (109 atoms): 535 to 894 s each on 8 vCPUs (Intel Xeon).", "a stretch of the search for hops, in r²SCAN at the searches' cutoff, in our DFT code, 7 runs (109 atoms): 1,743 to 7,344 s each on 16 vCPUs (AMD EPYC, AMD EPYC 9755, Intel Xeon).", "searches for saddles and their ends with a learned potential, and not DFT, 6 runs (109 atoms): 325 to 448 s each on one shared H100.", "saddles from proposed paths, in r²SCAN at the searches' cutoff, in our DFT code, 3 runs (109 atoms): 1,919 to 3,961 s each on 8 vCPUs (Intel Xeon).", "bands that could complete a lower chain, in r²SCAN at the searches' cutoff, in our DFT code, 2 runs (109 atoms): 27 to 29 s each on one H100.", "single points in r²SCAN, with the search for lower states, in our DFT code, 11 runs (108 to 109 atoms): 50 to 376 s each on 8 vCPUs (AMD EPYC, Intel Xeon).", "single points in r²SCAN, then r²SCAN+rVV10, then PBEsol, with the search for lower states, in our DFT code, 9 runs (109 atoms): 40 to 119 s each on 8 vCPUs (AMD EPYC, Intel Xeon).", "single points in HSE06, then DD-PBE0, with the search for lower states, in our DFT code, 5 runs (109 atoms): 109 to 253 s each on 16 vCPUs (Intel Xeon).", "relaxations of the film with the guest taken out, in r²SCAN at the searches' cutoff, in our DFT code, 3 runs (108 atoms): 198 to 377 s each on 4 vCPUs (Intel Xeon).", "single points in HSE06, then DD-PBE0, with the search for lower states, in our DFT code, 4 runs (109 atoms): 14 to 18 s each on one H100."]}